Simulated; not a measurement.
{"material": "Hf0.25Zr0.75O2 with Sc on 12.5% of the cation sites and compensating vacancies on 3.12% of the O sites, stress-free", "series": ["Fluorite oxides with 4 Sc on cation sites and 2 anion vacancies, in a cell of 32 formula units, stress-free: the host changes", "Hf0.25Zr0.75O2 with 4 X on cation sites and 2 anion vacancies, in a cell of 32 formula units, stress-free: the element X changes", "Hf0.25Zr0.75O2 with 2n Sc on cation sites and n anion vacancies, in a cell of 32 formula units, stress-free: the number n changes"], "method": "Plane-wave PAW DFT in our DFT code, with static nuclei, in a neutral periodic cell of 32 formula units, Zr21Hf7Sc4O62. Structures were searched with the learned potential PET-MAD, which also proposed the steps, and relaxed on r²SCAN+rVV10's forces at the k-point (¼, ¼, ¼). Values in r²SCAN, PBEsol and LDA are each relaxed again in that functional, on its own lattice, and HSE06's are single points on the r²SCAN+rVV10 structures. Energies, gaps and charges are taken on four k-points that include Γ, after a search for lower electronic states, which also tries spin in the main method, and in the others if the gap is narrow. A gap is between the last filled and the first empty level there, a defect's included. The smooth cutoff is centred at 570 eV, or 510 eV in HSE06. The cell's edges are free and its angles held. The polar phase's long axis is a, its polar and spacer layers alternate along b, and its polar axis is c. Space groups are those of the pure oxides. The starting state was tested for a plateau by relaxing its atoms further, towards 0.001 eV/Å, and then its cell if they moved, and any fall of over 0.5 meV per formula unit was kept. The reversed states and any minimum on a route weren't tested so. The cations are in one fixed quasi-random arrangement. Coordinations are Hoppe's effective ones, with their weighted bond lengths. The dopants' and vacancies' sites aren't searched again in the reversed state, so it can differ in energy. Uniform reversal is a climbing elastic band on which the rows of anions along c are held in step, as is the ions' net shift along a and b. The atoms are otherwise free. A barrier is its top over the starting state. That top wasn't tested for a second unstable direction, so a lower way may lie beside it. The polarisation is half the charge that a reversal moves along c, by Berry phases. Those phases, and the images' and the reversed state's energies, are at (¼, ¼, ¼). The steepest slope is the field along c at which the band's own path would run downhill throughout. Nothing is relaxed in a field, so it only estimates the intrinsic coercive field. Real films switch by nuclei and moving walls, at lower fields. The free path holds no atoms, and its barrier depends on the cell's size. It was searched with PET-MAD, on which its way between the saddles rests. The other methods have only the saddle that is highest in the main one.", "known_errors": ["The checks against measurements give mean differences, for r²SCAN+rVV10 unless another method is named. Our marks were set beforehand. A value's is in brackets, and changes between compositions or stresses have to be within 50% of their size, with 80% going the right way.", "The polarisation by the tetragonal route, against spontaneous ones inferred from Y-doped HfO2 films: 12% off on 3 values (mark 20%). This met our marks.", "That polarisation, against √3 times the remanent one of (111) HfO2 films with Ce, Y or Zr: 2.1 times as large on 5 values (mark 20%); the changes are 46% off; 2 of 2 go the right way. This missed our marks. A remanent value counts only the part of a film that is polar and switches.", "The steepest slope of a uniform reversal's energy against its polarisation, on the route where it's least, against the coercive fields along c of (111) HfO2 films with Ce, Y or Zr: 7.7 times as large on 5 values (mark 50%). This missed our marks. Films switch by nuclei and moving walls.", "Barriers have no measured values. Other dopants weren't checked, nor the effects of vacancies or strain.", "VASP's r²SCAN+rVV10 differs by 4% on 22 barriers (of 74 meV per formula unit on average).", "In undoped crystals, on 24 barriers (of 106 meV per formula unit on average), the differences from the RPA are 5% for r²SCAN+rVV10, 7% for r²SCAN, 5% for PBEsol, 9% for LDA and 12% for HSE06.", "The free path is searched twice, the second time harder, and the lower sound one is kept. ", "Our DFT code warns that the Berry phases' mesh is coarse, but 2×2×4 k-points changed 15 polarisations by 0.3% at most.", "Another quasi-random arrangement of the dopants changed 48 uniform barriers by 11% on average, and 37 meV per formula unit at most."], "doubts": ["Some of these results are doubtful; see the notes after them."], "starting_state": {"r²SCAN+rVV10": {"a_b_c_A": [5.226, 5.053, 5.092], "volume_per_cation_site_A3": 33.62, "by_element": {"Sc": {"coordination": 6.2, "bond_A": 2.135, "bader_charge_e": 2.12}, "Zr": {"coordination": 6.6, "bond_A": 2.139, "bader_charge_e": 2.69}, "Hf": {"coordination": 6.5, "bond_A": 2.124, "bader_charge_e": 2.72}, "O": {"coordination": 3.4, "bond_A": 2.136, "bader_charge_e": -1.35}}, "mean_anion_shifts_from_fluorite_A": {"tetragonal_along_a": 0.308, "polar_along_c": 0.216, "antipolar_along_c": 0.213}}, "gap_eV": {"r²SCAN+rVV10": 4.07, "HSE06": 5.21}}, "uniform_reversal": {"by the tetragonal structure": {"motion": "The threefold oxygens go back through their fluorite sites, and the same layers end polar.", "barrier_meV_per_formula_unit": {"r²SCAN+rVV10": 14.9, "r²SCAN": 16.6, "PBEsol": 13.8, "LDA": 11.6, "HSE06": 15.1}, "polarisation_uC_per_cm2": {"r²SCAN+rVV10": 41.1, "r²SCAN": 39.9, "PBEsol": 41.8, "LDA": 40.2}, "steepest_slope_as_a_field_there_and_back_MV_per_cm": {"r²SCAN+rVV10": [5.8, 4.7], "r²SCAN": [4.9, 4.2], "PBEsol": [5.6, 4.7], "LDA": [8.4, 7.4]}, "reversed_state's_energy_meV_per_formula_unit": {"r²SCAN+rVV10": 5.2, "r²SCAN": 4.8, "PBEsol": 4.5, "LDA": 7.2}, "r²SCAN+rVV10": {"tetragonal_minimum": "yes", "note": "A structure on the way lies below both polar states, so they're only metastable against it.", "anions'_mean_travel_against_the_cations_A": 0.452, "effective_charge_of_an_anion_over_that_travel_e": -1.97, "images": {"charge_switched_uC_per_cm2": [0.0, 5.1, 11.1, 18.0, 24.0, 31.1, 38.2, 46.8, 55.3, 63.2, 70.5, 76.9, 82.1], "energy_meV_per_formula_unit": [0.0, 1.6, 5.5, 8.1, 5.8, -0.8, -4.8, 0.7, 10.7, 14.8, 12.2, 7.8, 5.2], "largest_force_left_eV_per_A": 0.07}}, "top": {"r²SCAN+rVV10": {"a_b_c_A": [5.194, 5.075, 5.087], "volume_per_cation_site_A3": 33.53, "by_element": {"Sc": {"coordination": 6.0, "bond_A": 2.129, "bader_charge_e": 2.12}, "Zr": {"coordination": 6.5, "bond_A": 2.14, "bader_charge_e": 2.69}, "Hf": {"coordination": 6.3, "bond_A": 2.122, "bader_charge_e": 2.73}, "O": {"coordination": 3.4, "bond_A": 2.136, "bader_charge_e": -1.35}}, "mean_anion_shifts_from_fluorite_A": {"tetragonal_along_a": 0.27, "polar_along_c": -0.126, "antipolar_along_c": -0.116}}, "gap_eV": {"r²SCAN+rVV10": 4.26, "HSE06": 5.4}}}, "with the layers changing roles": {"motion": "The spacer layers turn polar as the polar ones turn into spacers. Halfway is the Pbcn structure, or the tetragonal one where the antipolar shift vanishes.", "barrier_meV_per_formula_unit": {"r²SCAN+rVV10": 31.9, "r²SCAN": 30.6, "PBEsol": 31.1, "HSE06": 31.2}, "polarisation_uC_per_cm2": {"r²SCAN+rVV10": 39.7, "r²SCAN": 38.3, "PBEsol": 40.0}, "steepest_slope_as_a_field_there_and_back_MV_per_cm": {"r²SCAN+rVV10": [8.6, 3.9], "r²SCAN": [6.7, 2.7], "PBEsol": [8.0, 3.6]}, "reversed_state's_energy_meV_per_formula_unit": {"r²SCAN+rVV10": 26.6, "r²SCAN": 25.1, "PBEsol": 27.5}, "antipolar_shift_near_halfway_A": {"r²SCAN+rVV10": 0.01, "r²SCAN": 0.01, "PBEsol": 0.0}, "r²SCAN+rVV10": {"anions'_mean_travel_against_the_cations_A": 0.438, "effective_charge_of_an_anion_over_that_travel_e": -1.97, "images": {"charge_switched_uC_per_cm2": [0.0, 4.1, 8.4, 13.1, 18.2, 24.0, 30.8, 40.4, 48.3, 54.3, 60.0, 65.9, 70.3, 75.0, 79.5], "energy_meV_per_formula_unit": [0.0, 1.2, 3.6, 7.0, 9.2, 8.3, 3.3, -0.1, 10.8, 21.4, 29.0, 32.0, 31.0, 28.3, 26.6], "largest_force_left_eV_per_A": 0.07}}, "top": {"r²SCAN+rVV10": {"a_b_c_A": [5.213, 5.081, 5.085], "volume_per_cation_site_A3": 33.68, "by_element": {"Sc": {"coordination": 5.9, "bond_A": 2.12, "bader_charge_e": 2.12}, "Zr": {"coordination": 6.4, "bond_A": 2.138, "bader_charge_e": 2.69}, "Hf": {"coordination": 6.1, "bond_A": 2.108, "bader_charge_e": 2.72}, "O": {"coordination": 3.3, "bond_A": 2.132, "bader_charge_e": -1.35}}, "mean_anion_shifts_from_fluorite_A": {"tetragonal_along_a": 0.288, "polar_along_c": -0.141, "antipolar_along_c": 0.141}}, "gap_eV": {"r²SCAN+rVV10": 4.23, "HSE06": 5.36}}}, "across the cation planes": {"motion": "The threefold oxygens go on through a plane of cations, by the Pbcm structure. That moves charge the opposite way to the other two routes.", "barrier_meV_per_formula_unit": {"r²SCAN+rVV10": 171.1, "r²SCAN": 178.0, "PBEsol": 168.9, "LDA": 173.4, "HSE06": 195.7}, "polarisation_uC_per_cm2": {"r²SCAN+rVV10": 73.4, "r²SCAN": 73.8, "PBEsol": 73.1, "LDA": 77.2}, "steepest_slope_as_a_field_there_and_back_MV_per_cm": {"r²SCAN+rVV10": [17.8, 18.7], "r²SCAN": [18.3, 19.9], "PBEsol": [17.7, 19.0], "LDA": [18.6, 18.8]}, "reversed_state's_energy_meV_per_formula_unit": {"r²SCAN+rVV10": 12.7, "r²SCAN": 12.3, "PBEsol": 12.6, "LDA": 15.5}, "r²SCAN+rVV10": {"anions'_mean_travel_against_the_cations_A": 0.792, "effective_charge_of_an_anion_over_that_travel_e": -2.01, "images": {"charge_switched_uC_per_cm2": [0.0, 8.5, 19.8, 35.5, 54.3, 75.4, 93.1, 110.2, 125.7, 137.8, 146.9], "energy_meV_per_formula_unit": [0.0, 5.2, 32.4, 90.2, 146.7, 171.0, 154.1, 108.5, 49.3, 19.5, 12.7], "largest_force_left_eV_per_A": 0.06}}, "top": {"r²SCAN+rVV10": {"a_b_c_A": [5.264, 5.016, 5.025], "volume_per_cation_site_A3": 33.17, "by_element": {"Sc": {"coordination": 5.6, "bond_A": 2.109, "bader_charge_e": 2.11}, "Zr": {"coordination": 6.1, "bond_A": 2.123, "bader_charge_e": 2.67}, "Hf": {"coordination": 6.1, "bond_A": 2.104, "bader_charge_e": 2.7}, "O": {"coordination": 3.1, "bond_A": 2.106, "bader_charge_e": -1.34}}, "mean_anion_shifts_from_fluorite_A": {"tetragonal_along_a": 0.326, "polar_along_c": 0.617, "antipolar_along_c": 0.618}}, "gap_eV": {"r²SCAN+rVV10": 3.52, "HSE06": 4.57}}}}, "easiest_uniform_route": {"r²SCAN+rVV10": "by the tetragonal structure", "r²SCAN": "by the tetragonal structure", "PBEsol": "by the tetragonal structure", "HSE06": "by the tetragonal structure"}, "lowest_free_path_found": {"search": "PET-MAD relaxed 14 paths, towards 3 reversed states. The one that was kept, by its r²SCAN+rVV10 top, began as the route by the tetragonal structure, taken as a moving front. It has 2 high summits in PET-MAD, of which r²SCAN+rVV10 refined 1.", "barrier_meV_per_formula_unit": {"r²SCAN+rVV10": 12.8, "r²SCAN": 14.1, "PBEsol": 11.7, "LDA": 9.2, "HSE06": 13.3}, "note": "Its rows of oxygen are in step at its top, as at a saddle of uniform reversal, though a single atom can lead the motion there. That top is lower than the bands above found.", "r²SCAN+rVV10": {"barrier_eV_per_cell": 0.41, "rows_of_oxygen_at_the_top": {"under a fifth of the way": 0, "on their way": 7, "over four fifths of the way": 1}}, "top": {"r²SCAN+rVV10": {"a_b_c_A": [5.193, 5.075, 5.086], "volume_per_cation_site_A3": 33.5, "by_element": {"Sc": {"coordination": 6.0, "bond_A": 2.131, "bader_charge_e": 2.12}, "Zr": {"coordination": 6.5, "bond_A": 2.141, "bader_charge_e": 2.69}, "Hf": {"coordination": 6.4, "bond_A": 2.125, "bader_charge_e": 2.73}, "O": {"coordination": 3.4, "bond_A": 2.137, "bader_charge_e": -1.35}}, "mean_anion_shifts_from_fluorite_A": {"tetragonal_along_a": 0.268, "polar_along_c": -0.116, "antipolar_along_c": -0.113}}, "gap_eV": {"r²SCAN+rVV10": 4.3, "HSE06": 5.44}}}, "changes": {"from": "Hf0.25Zr0.75O2, stress-free", "the barrier to uniform reversal by the tetragonal structure, in meV per formula unit": {"r²SCAN+rVV10": -36.7, "r²SCAN": -33.9, "PBEsol": -36.1, "LDA": -35.7, "HSE06": -34.7, "methods_agree_on_the_sign": "yes"}, "the barrier to uniform reversal with the layers changing roles, in meV per formula unit": "Not compared, as the two cases' bands pass by different structures halfway.", "the barrier to uniform reversal across the cation planes, in meV per formula unit": {"r²SCAN+rVV10": 32.5, "r²SCAN": 26.0, "PBEsol": 25.3, "LDA": 33.9, "HSE06": 23.1, "methods_agree_on_the_sign": "yes"}, "the barrier on the lowest free path found, in meV per formula unit": {"r²SCAN+rVV10": -38.3, "r²SCAN": -36.0, "PBEsol": -37.6, "LDA": -36.5, "HSE06": -36.1, "methods_agree_on_the_sign": "yes"}, "the polarisation that reverses by the tetragonal structure, in μC/cm²": {"r²SCAN+rVV10": -12.6, "r²SCAN": -11.9, "PBEsol": -12.6, "LDA": -16.3, "methods_agree_on_the_sign": "yes"}, "the polarisation that reverses across the cation planes, in μC/cm²": {"r²SCAN+rVV10": 6.5, "r²SCAN": 5.6, "PBEsol": 6.5, "LDA": 10.8, "methods_agree_on_the_sign": "yes"}}, "r²SCAN+rVV10_structure_at_the_top_by_the_tetragonal_structure": {"cell_A": [[10.389, 0.0, 0.0], [0.0, 10.15, 0.0], [0.0, 0.0, 10.175]], "fractional_positions": {"Sc": "0.9816 0.0056 0.0289; 0.2587 0.5188 0.2892; 0.4925 0.5040 0.5170; 0.5131 0.7362 0.7489", "Zr": "0.9908 0.0110 0.5218; 0.0124 0.2495 0.2673; 0.9894 0.5064 0.0323; 0.9927 0.5047 0.5203; 0.0123 0.7486 0.2728; 0.0139 0.7431 0.7823; 0.2599 0.0049 0.2712; 0.2375 0.9982 0.7531; 0.2320 0.2199 0.0031; 0.2405 0.2557 0.5166; 0.2649 0.5063 0.7771; 0.2407 0.7355 0.0321; 0.5013 0.0150 0.0302; 0.4917 0.0038 0.5248; 0.5106 0.7405 0.2722; 0.7620 0.0087 0.2786; 0.7396 0.2482 0.5296; 0.7575 0.5087 0.2751; 0.7631 0.5131 0.7741; 0.7412 0.7620 0.0172; 0.7447 0.7482 0.5224", "Hf": "0.0034 0.2509 0.7722; 0.2430 0.7401 0.5298; 0.5107 0.2486 0.2821; 0.4983 0.2558 0.7625; 0.5149 0.5142 0.0069; 0.7567 0.0049 0.7713; 0.7343 0.2500 0.0248", "O": "0.1378 0.1063 0.1404; 0.1096 0.1193 0.3888; 0.1363 0.1216 0.6366; 0.0971 0.1087 0.8889; 0.1067 0.3544 0.1119; 0.1589 0.3682 0.3750; 0.0826 0.3590 0.6187; 0.1689 0.3419 0.8549; 0.1391 0.6105 0.1551; 0.1116 0.6251 0.4055; 0.1434 0.6158 0.6535; 0.1154 0.6052 0.9024; 0.0861 0.8518 0.1167; 0.1732 0.8630 0.3772; 0.0925 0.8683 0.6314; 0.1815 0.8433 0.8670; 0.3868 0.1591 0.1399; 0.3588 0.1376 0.3949; 0.3867 0.1298 0.6491; 0.3499 0.0805 0.8979; 0.4070 0.3938 0.3630; 0.3436 0.3795 0.6356; 0.4020 0.3771 0.9007; 0.3922 0.6078 0.1434; 0.3616 0.6511 0.3956; 0.3887 0.6248 0.6421; 0.3709 0.6407 0.8937; 0.3409 0.8929 0.1076; 0.4249 0.9032 0.3601; 0.3487 0.8797 0.6339; 0.6374 0.1174 0.1514; 0.6111 0.1153 0.4038; 0.6362 0.1208 0.6565; 0.5906 0.1492 0.9074; 0.5737 0.3647 0.1287; 0.6656 0.3557 0.3728; 0.5893 0.3627 0.6276; 0.6575 0.3870 0.8878; 0.6473 0.6201 0.1378; 0.6107 0.6120 0.3911; 0.6449 0.6191 0.6427; 0.6196 0.6357 0.8885; 0.5844 0.8582 0.1225; 0.6703 0.8539 0.3664; 0.5945 0.8633 0.6187; 0.6292 0.8936 0.8824; 0.8859 0.1462 0.1449; 0.8606 0.1400 0.3985; 0.8886 0.1386 0.6458; 0.8430 0.1417 0.8917; 0.8353 0.3970 0.1196; 0.9152 0.3973 0.3652; 0.8367 0.3968 0.6227; 0.9175 0.3961 0.8726; 0.8918 0.6415 0.1478; 0.8604 0.6371 0.3960; 0.8977 0.6419 0.6465; 0.8656 0.6374 0.8998; 0.8329 0.9000 0.1242; 0.9199 0.8974 0.3703; 0.8370 0.9000 0.6188; 0.9003 0.8866 0.8736"}}, "notes_on_the_results": {"doubts": ["The free path reaches the same state as the route by the tetragonal structure over a lower top whose rows are also in step, so that band's barrier may be only an upper bound. The rest of the free path needn't be uniform, though.", "In LDA, the reversed state of the route with the layers changing roles relaxed to a structure nearer to the tetragonal phase. It ended 0.16 Å rms from the pure tetragonal phase, with 0 atoms over 0.7 Å from its sites, and 10% of the way to the polar phase."]}, "run_times": ["tighter r²SCAN+rVV10 relaxations of the phases in our DFT code, 12 runs (94 atoms): 51 to 77 s each on 8 vCPUs (AMD EPYC 9755).", "one route's r²SCAN+rVV10 relaxations and elastic bands in our DFT code, with starts and steps from PET-MAD, 3 runs (94 atoms): 682 to 1,622 s each on 8 vCPUs (AMD EPYC 9755).", "a search for paths with PET-MAD, and its r²SCAN+rVV10 saddles in our DFT code, 2 runs (94 atoms): 848 to 1,527 s each on 16 vCPUs (AMD EPYC 9755).", "r²SCAN+rVV10 single points in our DFT code, with a search for lower electronic states and Bader charges (94 atoms): 1,509 s on 8 vCPUs (AMD EPYC 9755).", "the phases, bands and saddle relaxed again in r²SCAN, in our DFT code, with steps from PET-MAD (94 atoms): 1,626 s on 8 vCPUs (AMD EPYC 9755).", "tighter r²SCAN relaxations of the phases in our DFT code (94 atoms): 228 s on 8 vCPUs (AMD EPYC 9755).", "r²SCAN single points in our DFT code, with a search for lower electronic states (94 atoms): 843 s on 8 vCPUs (AMD EPYC 9755).", "the phases, bands and saddle relaxed again in PBEsol, in our DFT code, with steps from PET-MAD (94 atoms): 1,338 s on 8 vCPUs (AMD EPYC 9755).", "tighter PBEsol relaxations of the phases in our DFT code (94 atoms): 181 s on 8 vCPUs (AMD EPYC 9755).", "PBEsol single points in our DFT code, with a search for lower electronic states (94 atoms): 151 s on 8 vCPUs (AMD EPYC 9755).", "the phases, bands and saddle relaxed again in LDA, in our DFT code, with steps from PET-MAD (94 atoms): 1,502 s on 8 vCPUs (AMD EPYC 9755).", "tighter LDA relaxations of the phases in our DFT code (94 atoms): 186 s on 8 vCPUs (AMD EPYC 9755).", "LDA single points in our DFT code, with a search for lower electronic states (94 atoms): 147 s on 8 vCPUs (AMD EPYC 9755).", "HSE06 single points in our DFT code, with a search for lower electronic states (94 atoms): 62 s on one H100.", "r²SCAN+rVV10 single points in our DFT code, with a search for lower electronic states and Berry phases (94 atoms): 1,861 s on 8 vCPUs (AMD EPYC 9755).", "r²SCAN single points in our DFT code, with a search for lower electronic states and Berry phases (94 atoms): 2,184 s on 8 vCPUs (AMD EPYC 9755).", "PBEsol single points in our DFT code, with a search for lower electronic states and Berry phases (94 atoms): 502 s on 8 vCPUs (AMD EPYC 9755).", "LDA single points in our DFT code, with a search for lower electronic states and Berry phases (94 atoms): 310 s on 8 vCPUs (AMD EPYC 9755).", "r²SCAN+rVV10 single points in our DFT code, with a search for lower electronic states, 2 runs (94 atoms): 201 to 202 s each on 8 vCPUs (AMD EPYC 9755)."]}